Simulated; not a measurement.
{"formula": "Zn2InVO6", "space_group": "C2/c", "property": "Bader charges", "method": {"name": "r²SCAN, with Bader's analysis of the density", "program": "our DFT code", "known_error": "In our tests on over 100 crystals, our DFT code's and VASP's mean charges of an element differed by 0.01 e in the median, and by about 0.3 e at most, in perchlorates, where our DFT code's match a calculation with all the electrons."}, "notes": ["Sites are numbered by element in the order of the structure's list, and are given only where an element's atoms differ by 0.05 e or more.", "A Bader charge is not an oxidation state: in a salt it's usually smaller, and in an alloy it also counts how the atoms share the space.", "Our own script averages the atoms' charges, and gives any maximum of the density on a bond between two like atoms of a non-metal or metalloid to those atoms.", "The remaining notes are on the crystal's structure and ground state.", "In our tests on thirteen oxides of pentavalent V, the gap in r²SCAN was from 13% narrower than the measured one to 30% wider, and more often wider."], "values": {"mean_charges_e": {"Zn": 1.37, "In": 1.98, "V": 2.25, "O": -1.16}, "charges_of_unlike_sites_e": {"O1": -1.17, "O2": -1.07, "O3": -1.24}, "mean_basin_volumes_Å3": {"Zn": 10.5, "In": 12.2, "V": 7.3, "O": 13.8}}, "structure": {"cell": {"a": 11.574, "b": 6.658, "c": 6.624, "beta": 105.14}, "sites": [["Zn", "8f", 0.2341, 0.093, 0.1414], ["In", "4e", 0, 0.8535, 0.25], ["V", "4e", 0, 0.3385, 0.25], ["O", "8f", 0.0493, 0.171, 0.0881], ["O", "8f", 0.1098, 0.4839, 0.3877], ["O", "8f", 0.1869, 0.1308, 0.8067]], "relaxed_in": "r²SCAN", "starting_structure": "a calculated one from the Alexandria database"}, "ground_state": {"method": "r²SCAN", "program": "our DFT code", "energy_above_hull_meV_per_atom": 80, "magnetic_order": "none"}, "run_times": {"this_property": ["Our DFT code, r²SCAN single point with Bader charges (20 atoms, 180 k-points): 15 s on 16 vCPUs (AMD EPYC)."]}}